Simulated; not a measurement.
{"formula": "Cu3NbS4", "space_group": "P-43m", "property": "point defect", "of": {"defect": "Cl on S's site"}, "method": {"name": "HSE06 supercell at one k-point, with the atoms held where r²SCAN left them after a search in PBEsol, and corrected for its size", "program": "VASP 6.6.1, with our DFT code for the band gap and the permittivities, and pydefect 0.10.1 for the correction", "known_error": "Twenty donors' levels were 0.13 eV from measured ones on average, but the eight deeper than 0.1 eV were 0.3 off and the worst 1.2."}, "notes": ["Charges from +1 to −1 were calculated, in a supercell of 48 atoms whose images lie 9.5 Å apart. There, at one mean-value k-point, away from Γ, VASP relaxed ten defect structures with PBEsol, and then, with r²SCAN, the best at each charge that the defect held. A relaxation stops, often at its first step in the second functional, once it is predicted to gain under 4 meV more in the first or 8 meV in the second, and that gain is counted. One that runs out of steps may have up to 50 meV left. The size correction (after Kumagai and Oba) uses a static permittivity of 6.4.", "Only the nearest neighbours are listed, so longer bonds may be left out.", "The remaining notes are on the crystal's structure and ground state.", "r²SCAN puts Cu's and Ag's filled d levels too high, so such a compound's gap is typically 0.6 to 1.1 eV too narrow, and can close."], "caution": "Some of these results are doubtful; see the notes after them.", "structure": {"cell": {"a": 5.485}, "sites": [["Cu", "3c", 0, 0.5, 0.5], ["Nb", "1b", 0.5, 0.5, 0.5], ["S", "4e", 0.2568, 0.2568, 0.2568]], "relaxed_in": "r²SCAN", "starting_structure": "a measured one from the Crystallography Open Database"}, "values": {"host_band_gap_eV": 2.63, "stable_charges": [1, 0], "transition_levels": [{"charges": "+1/0", "above_valence_band_eV": 1.59, "below_conduction_band_eV": 1.04}]}, "ground_state": {"method": "r²SCAN", "program": "our DFT code", "energy_above_hull_meV_per_atom": 0, "magnetic_order": "none"}, "notes_on_the_results": {"notes": ["VASP then ran HSE06 on three of the defect's structures and on the perfect cell, with the atoms held. Those are the states that were stable in r²SCAN or might become so, and the hybrid hasn't tested any other charge. The valence-band top is the perfect cell's highest level, moved by r²SCAN's step from its k-point to the true top, and the gap of 2.6 eV is HSE06's by our DFT code.", "As the Fermi level rises through the gap, the defect's charge goes from +1 to 0. (+1/0) lies 1.59 eV above the valence-band top and 1.04 eV below the conduction-band bottom. No negative state was found to be stable in the gap (though the crossing (0/−1) lies only 0.07 eV inside the conduction band).", "Counting from the valence-band top, the study from r²SCAN's energies, in the same gap, has (+1/0) at 1.71 eV; (0/−1) at 2.59 eV.", "At a charge of +1, it has 1 Nb at 2.36 Å and 3 Cu at 2.70 to 2.74 Å, where S had 1 Nb at 2.31 Å and 3 Cu at 2.35 Å. At a charge of 0, with one unpaired electron and 79% of the atoms' spin on one Nb, it has 1 Nb at 2.44 Å and 2 Cu at 2.51 Å, where S had 1 Nb at 2.31 Å and 3 Cu at 2.35 Å (of which 1 Cu is now 3.26 Å away), and lies 0.4 Å off the site.", "HSE06 often makes so wide a gap too narrow, by a few tenths of an eV or, in the widest, by over 2 eV, so levels may lie further from one edge or both than is given, and one just inside the true gap may be missed."]}, "run_times": {"this_property": ["Our DFT code, r²SCAN single point (8 atoms, 54 k-points): 7 s on 4 vCPUs (AMD EPYC).", "Our DFT code, HSE06 single point with band energies (8 atoms, 54 k-points, bands at 5 k-points): 41 s on 16 vCPUs (AMD EPYC).", "Our DFT code, r²SCAN single point with band energies (8 atoms, 108 k-points, bands at 4 k-points): 8 s on 4 vCPUs (AMD EPYC).", "Our DFT code, r²SCAN DFPT Γ-point phonons, permittivity and Born charges with their ground state (8 atoms, 5×5×5 k-mesh, further k-points of its own for the field's response): 19 s on 16 vCPUs (AMD EPYC).", "pydefect, finite-size charge corrections, 11 runs: 2 to 3 s each on 4 vCPUs, summing to 25 s.", "Its runs, timed or not, include those on the perfect crystal, and the semilocal search for the defect's structures."]}}